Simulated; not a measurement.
{"formula": "Ni9Ga2Al", "space_group": "P4/mmm", "property": "orbital make-up of the electronic states", "method": {"name": "r²SCAN, with Löwdin's projections of the states", "program": "our DFT code", "known_error": "In our tests on 61 crystals, our DFT code and VASP agreed within 0.05 eV on a centre and 1 point on a share nine times in ten, but another choice of orbitals often changes a share by 10 to 60% of itself, and typically moves a centre by 0.1 eV, or by 0.3 for an early metal's d and 0.7 for a metal's p."}, "notes": ["Our DFT code projects the states on free atoms' orbitals, made orthogonal by Löwdin's method, and our own script averages over energy, so counts and shares are approximate.", "A shell's centre is the mean energy of the middle 80% of its filled states, over all its element's atoms, and its marks are the means around their 10% and 90% points. Its count includes its share of the bonds, so a formally empty shell has one too.", "Energies are from the Fermi level, and states are counted down to −12 eV, or −17 for Ga 4s, Ga 4p and Al 3p. A shell may have gaps between its marks, so its centre is a mean and needn't be a level. Weight in a distant band can pull a mark far out, and the centre too.", "Densities of states are of both spins, and are converged to about 5%, except beside narrow peaks and in dips. Those at the Fermi level are averaged over about 0.1 eV, so beside a steep edge they take in its tail.", "The rest of the states lies in shells that aren't named, such as most elements' outer s, or in no orbital, as between the atoms. Most metals' empty p shells aren't projected on, so their neighbours' counts and shares take in part of that weight.", "The remaining notes are on the crystal's structure and ground state.", "r²SCAN can give a metal moments that are too large, or that the real one lacks, and can choose the wrong order."], "values": {"filled_shells": {"Ni 3d": {"electrons_per_atom": 8.8, "centre_eV": -2.01, "lower_mark_eV": -3.8, "upper_mark_eV": -0.7}, "Ga 4s": {"electrons_per_atom": 1.3, "centre_eV": -7.42, "lower_mark_eV": -9.9, "upper_mark_eV": -2.1}, "Ga 4p": {"electrons_per_atom": 2.5, "centre_eV": -4.38, "lower_mark_eV": -7.5, "upper_mark_eV": -1.9}, "Al 3p": {"electrons_per_atom": 2.4, "centre_eV": -4.34, "lower_mark_eV": -7.4, "upper_mark_eV": -1.8}}, "states_at_the_fermi_level_per_eV_per_atom": 0.51, "mean_states_per_eV_per_atom_in_ranges_from_the_fermi_level": {"−1.5 to 0 eV": 1.92, "−0.3 to 0 eV": 0.52, "0 to 0.3 eV": 0.66, "0 to 1.5 eV": 0.43}, "shares_at_the_fermi_level_percent": {"Ni 3d": 80, "Ga 4p": 4, "Ga 4s": 4, "Al 3p": 2, "the rest": 10}, "states_at_the_fermi_level_per_eV_per_atom_of_its_element": {"Ni 3d": 0.55, "Ga 4s": 0.11, "Ga 4p": 0.14, "Al 3p": 0.13}}, "structure": {"cell": {"a": 3.534, "c": 10.611}, "sites": [["Ni", "1a", 0, 0, 0], ["Ni", "2e", 0, 0.5, 0.5], ["Ni", "2g", 0, 0, 0.3332], ["Ni", "4i", 0, 0.5, 0.166], ["Ga", "2h", 0.5, 0.5, 0.3332], ["Al", "1c", 0.5, 0.5, 0]], "relaxed_in": "r²SCAN", "starting_structure": "a calculated one from the Alexandria database"}, "ground_state": {"method": "r²SCAN", "program": "our DFT code", "energy_above_hull_meV_per_atom": 0, "magnetic_order": "ferromagnetic"}, "notes_on_the_results": {"notes": ["Within 1.5 eV of the Fermi level the density of states, per eV and atom and averaged over about 0.1 eV, is highest (2.98) at −1.25 eV. It stays above half of that from −2.03 to −0.53 eV, which reaches beyond those 1.5 eV. Within 1.5 eV of the Fermi level it is lowest (0.28) at +0.65 eV."]}, "run_times": {"this_property": ["Our DFT code, r²SCAN single point with density of states (12 atoms, 400 k-points, 2,527-point k-mesh for the density of states, spin-polarised): 53 s on 16 vCPUs (AMD EPYC)."]}}